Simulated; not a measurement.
{"material": "monolayer MoSe₂ on Pt(111)", "family": "contacts to monolayer semiconductors", "design": {"channel": "MoSe2", "contact": "Pt", "face": null}, "system": "monolayer MoSe₂ on Pt(111)", "channel": "MoSe₂", "contact": "Pt", "contact_structure": "fcc", "contact_face": "(111)", "method": "One unstrained sheet on a slab of the contact, relaxed in r²SCAN+rVV10 by our DFT code, with 0.1 eV of Gaussian smearing, from a structure that the learned potential PET-MAD had chosen and relaxed. The free sheet's HSE06 band edges, with spin–orbit shifts from r²SCAN in VASP, are placed by the electrostatic potential at the sheet's innermost atoms. The values are the cells' weighted mean.", "check_against_measurements": {"summary": "Against published spectra of 18 monolayers on clean conductors (such as those of Bruix et al.), hole barriers were 0.20 eV off (root mean square, and 0.64 at worst), and the change from one channel to another 0.13 eV off, while three monolayer transistors' electron barriers (Xing et al. and Liu et al.) were 0.16 to 0.63 eV under the calculated ones. The change from one contact to another is much less sure: in those spectra it was 0.23 eV off, no better than predicting no change (0.20), and in devices, mostly of thicker flakes that were calculated as one sheet, it was 0.34 eV off against 0.42, a gain that rests on one laboratory's series, with only 5 of 14 large calculated changes measured at half their size or more. One more measured contact gave no result, as its relaxation didn't settle. A later comparison, with one spectrum each of MoSSe, WSSe, PtTe₂, phosphorene, arsenene and PbI₂ (such as that of Sakano et al.), was worse: their hole barriers were 0.38 eV off (0.73 for phosphorene), and a change of channel 0.41 eV, against 0.73 for predicting none. Beyond those, only the dichalcogenides of Mo and W, PtSe₂, InSe and GaSe were compared. The other properties, the metallic compounds and most of the other contacts weren't.", "properties": {"electron barrier": {"bar": "missed, with an error of 0.23 eV in a change of contact in spectra, against 0.20 for predicting no change, though it met the bar in devices and, over all the spectra, for a change of channel", "least_change_taken_as_resolved": "0.45 eV"}, "hole barrier": {"bar": "missed, with an error of 0.23 eV in a change of contact in spectra, against 0.20 for predicting no change, though it met the bar in devices and, over all the spectra, for a change of channel", "least_change_taken_as_resolved": "0.45 eV"}}, "failed": {"a barrier's change between two contacts, against spectra": "an error in a change of 0.23 eV, against a bar of 0.40 and 0.20 for predicting no change, though it beat that against devices"}}, "limits": "This is an ideal, clean and static contact to an undoped sheet, unlike a metal that is evaporated straight onto one. The free sheet's edges are moved rigidly, which leaves out the contact's screening of the gap and the mixing of their states. Barriers read from transistors can be far lower. Only pure Fe, Co and Ni have spin, and no charge density wave is looked for. The sheet can shift one thin slab's work function by up to about 0.3 eV.", "caution": "Some of these results are doubtful; see the notes after them.", "definitions": "The electron barrier is the sheet's conduction edge less the Fermi level, and the hole barrier the Fermi level less its valence edge. The spacing is between the two facing planes of atoms. The work of separation parts the two without letting either relax.", "free_sheet": {"structure": "2H", "lattice_A": [3.304, 3.304], "ionisation_energy_eV": 5.622, "electron_affinity_eV": 3.817}, "values": {"electron_barrier_eV": 1.042, "hole_barrier_eV": 0.763, "work_function_of_slab_underside_eV": 5.858, "vacuum_level_change_on_adding_sheet_eV": -1.039, "rigid_work_of_separation_J_per_m2": 1.052, "spacing_between_outer_planes_A": 2.55}, "cells": [{"contact_thickness": "4 planes", "contact_strains": [-0.0095, -0.0095], "area_A2": 85.07, "weight": 0.5, "values": {"electron_barrier_eV": 1.036, "hole_barrier_eV": 0.769, "work_function_of_slab_underside_eV": 5.86, "vacuum_level_change_on_adding_sheet_eV": -1.051, "rigid_work_of_separation_J_per_m2": 1.034, "spacing_between_outer_planes_A": 2.563}, "largest_force_eV_per_A": 0.011, "structure_from_learned_potential": {"cell_A": [[9.911, 0.0, 0.0], [-4.955, 8.583, 0.0], [0.0, 0.0, 26.854]], "symbols": ["Mo", "Se", "Se", "Mo", "Se", "Se", "Mo", "Se", "Se", "Mo", "Se", "Se", "Mo", "Se", "Se", "Mo", "Se", "Se", "Mo", "Se", "Se", "Mo", "Se", "Se", "Mo", "Se", "Se", "Pt", "Pt", "Pt", "Pt", "Pt", "Pt", "Pt", "Pt", "Pt", "Pt", "Pt", "Pt", "Pt", "Pt", "Pt", "Pt", "Pt", "Pt", "Pt", "Pt", "Pt", "Pt", "Pt", "Pt", "Pt", "Pt", "Pt", "Pt", "Pt", "Pt", "Pt", "Pt", "Pt", "Pt", "Pt", "Pt", "Pt", "Pt", "Pt", "Pt", "Pt", "Pt", "Pt", "Pt", "Pt", "Pt", "Pt", "Pt", "Pt", "Pt", "Pt", "Pt"], "positions_A": [[3.944, 3.161, 18.156], [3.962, 5.062, 19.829], [3.972, 5.114, 16.516], [2.313, 6.027, 18.181], [2.292, 7.928, 19.854], [2.292, 7.93, 16.544], [0.634, 8.864, 18.182], [0.622, 10.784, 19.829], [0.618, 10.752, 16.514], [7.226, 3.157, 18.171], [7.248, 5.068, 19.82], [7.248, 5.07, 16.489], [5.602, 6.042, 18.17], [5.6, 7.947, 19.83], [5.573, 7.969, 16.516], [3.928, 8.898, 18.182], [3.939, 10.809, 19.83], [3.89, 10.79, 16.517], [10.551, 3.161, 18.156], [10.565, 5.056, 19.829], [10.597, 5.068, 16.514], [8.914, 6.007, 18.17], [8.886, 7.916, 19.829], [8.925, 7.886, 16.515], [7.247, 8.885, 18.157], [7.247, 10.79, 19.809], [7.247, 10.79, 16.485], [0.044, -0.048, 14.022], [2.691, 0.685, 13.925], [0.781, 2.622, 13.925], [-1.151, 4.627, 13.952], [-3.04, 6.594, 13.953], [5.375, 1.382, 14.022], [3.411, 3.306, 13.923], [1.467, 5.283, 14.021], [-0.395, 7.318, 14.021], [8.069, 1.98, 14.025], [6.111, 3.974, 13.951], [4.166, 5.902, 14.023], [2.296, 7.928, 14.038], [3.812, 7.483, 11.649], [-3.431, 8.143, 11.649], [-0.381, 1.541, 11.649], [7.624, 3.521, 11.649], [5.718, 5.502, 11.649], [4.193, 0.22, 11.649], [2.287, 2.201, 11.649], [0.381, 4.182, 11.649], [-1.525, 6.162, 11.649], [6.862, 0.88, 11.649], [4.956, 2.861, 11.649], [3.05, 4.842, 11.649], [1.144, 6.822, 11.649], [2.668, 6.382, 9.344], [5.337, 7.043, 9.344], [8.386, 0.44, 9.344], [6.48, 2.421, 9.344], [4.574, 4.402, 9.344], [-1.906, 7.703, 9.344], [1.144, 1.1, 9.344], [-0.762, 3.081, 9.344], [-2.668, 5.062, 9.344], [0.762, 8.363, 9.344], [3.812, 1.761, 9.344], [1.906, 3.741, 9.344], [0.0, 5.722, 9.344], [1.525, 5.282, 7.0], [4.193, 5.942, 7.0], [2.287, 7.923, 7.0], [5.337, 1.32, 7.0], [3.431, 3.301, 7.0], [-3.05, 6.602, 7.0], [0.0, 0.0, 7.0], [8.005, 1.981, 7.0], [6.099, 3.962, 7.0], [-0.381, 7.263, 7.0], [2.668, 0.66, 7.0], [0.762, 2.641, 7.0], [-1.144, 4.622, 7.0]]}, "structure_after_dft": {"cell_A": [[9.911, 0.0, 0.0], [-4.955, 8.583, 0.0], [0.0, 0.0, 26.854]], "symbols": ["Mo", "Se", "Se", "Mo", "Se", "Se", "Mo", "Se", "Se", "Mo", "Se", "Se", "Mo", "Se", "Se", "Mo", "Se", "Se", "Mo", "Se", "Se", "Mo", "Se", "Se", "Mo", "Se", "Se", "Pt", "Pt", "Pt", "Pt", "Pt", "Pt", "Pt", "Pt", "Pt", "Pt", "Pt", "Pt", "Pt", "Pt", "Pt", "Pt", "Pt", "Pt", "Pt", "Pt", "Pt", "Pt", "Pt", "Pt", "Pt", "Pt", "Pt", "Pt", "Pt", "Pt", "Pt", "Pt", "Pt", "Pt", "Pt", "Pt", "Pt", "Pt", "Pt", "Pt", "Pt", "Pt", "Pt", "Pt", "Pt", "Pt", "Pt", "Pt", "Pt", "Pt", "Pt", "Pt"], "positions_A": [[3.945, 3.167, 18.175], [3.962, 5.07, 19.845], [3.976, 5.125, 16.52], [2.312, 6.027, 18.197], [2.294, 7.932, 19.855], [2.294, 7.932, 16.539], [0.635, 8.869, 18.196], [0.622, 10.788, 19.845], [0.617, 10.755, 16.518], [7.228, 3.162, 18.196], [7.25, 5.071, 19.852], [7.25, 5.071, 16.527], [5.607, 6.045, 18.196], [5.604, 7.952, 19.845], [5.576, 7.973, 16.518], [3.935, 8.9, 18.196], [3.94, 10.808, 19.845], [3.885, 10.792, 16.519], [10.552, 3.16, 18.175], [10.568, 5.056, 19.845], [10.601, 5.068, 16.519], [8.915, 6.006, 18.196], [8.892, 7.919, 19.844], [8.932, 7.879, 16.519], [7.253, 8.886, 18.175], [7.25, 10.793, 19.83], [7.25, 10.794, 16.508], [0.038, -0.044, 13.99], [2.678, 0.677, 13.901], [0.772, 2.625, 13.902], [-1.161, 4.624, 13.919], [-3.042, 6.587, 13.919], [5.357, 1.376, 13.989], [3.411, 3.301, 13.903], [1.467, 5.273, 13.991], [-0.408, 7.303, 13.993], [8.053, 1.986, 13.992], [6.109, 3.975, 13.918], [4.173, 5.898, 13.994], [2.288, 7.924, 14.031], [3.812, 7.483, 11.626], [-3.431, 8.143, 11.626], [-0.381, 1.541, 11.626], [7.624, 3.521, 11.626], [5.718, 5.502, 11.626], [4.193, 0.22, 11.626], [2.287, 2.201, 11.626], [0.381, 4.182, 11.626], [-1.525, 6.162, 11.626], [6.862, 0.88, 11.626], [4.956, 2.861, 11.626], [3.05, 4.842, 11.626], [1.144, 6.822, 11.626], [2.668, 6.382, 9.339], [5.337, 7.043, 9.339], [8.386, 0.44, 9.339], [6.48, 2.421, 9.339], [4.574, 4.402, 9.339], [-1.906, 7.703, 9.339], [1.144, 1.1, 9.339], [-0.762, 3.081, 9.339], [-2.668, 5.062, 9.339], [0.762, 8.363, 9.339], [3.812, 1.761, 9.339], [1.906, 3.741, 9.339], [0.0, 5.722, 9.339], [1.525, 5.282, 7.025], [4.193, 5.942, 7.025], [2.287, 7.923, 7.025], [5.337, 1.32, 7.025], [3.431, 3.301, 7.025], [-3.05, 6.602, 7.025], [0.0, 0.0, 7.025], [8.005, 1.981, 7.025], [6.099, 3.962, 7.025], [-0.381, 7.263, 7.025], [2.668, 0.66, 7.025], [0.762, 2.641, 7.025], [-1.144, 4.622, 7.025]]}}, {"contact_thickness": "5 planes", "contact_strains": [-0.0095, -0.0095], "area_A2": 85.07, "weight": 0.5, "values": {"electron_barrier_eV": 1.048, "hole_barrier_eV": 0.757, "work_function_of_slab_underside_eV": 5.856, "vacuum_level_change_on_adding_sheet_eV": -1.028, "rigid_work_of_separation_J_per_m2": 1.07, "spacing_between_outer_planes_A": 2.536}, "largest_force_eV_per_A": 0.008, "structure_from_learned_potential": {"cell_A": [[9.911, 0.0, 0.0], [-4.955, 8.583, 0.0], [0.0, 0.0, 29.181]], "symbols": ["Mo", "Se", "Se", "Mo", "Se", "Se", "Mo", "Se", "Se", "Mo", "Se", "Se", "Mo", "Se", "Se", "Mo", "Se", "Se", "Mo", "Se", "Se", "Mo", "Se", "Se", "Mo", "Se", "Se", "Pt", "Pt", "Pt", "Pt", "Pt", "Pt", "Pt", "Pt", "Pt", "Pt", "Pt", "Pt", "Pt", "Pt", "Pt", "Pt", "Pt", "Pt", "Pt", "Pt", "Pt", "Pt", "Pt", "Pt", "Pt", "Pt", "Pt", "Pt", "Pt", "Pt", "Pt", "Pt", "Pt", "Pt", "Pt", "Pt", "Pt", "Pt", "Pt", "Pt", "Pt", "Pt", "Pt", "Pt", "Pt", "Pt", "Pt", "Pt", "Pt", "Pt", "Pt", "Pt", "Pt", "Pt", "Pt", "Pt", "Pt", "Pt", "Pt", "Pt", "Pt", "Pt", "Pt", "Pt", "Pt"], "positions_A": [[3.947, 3.16, 20.483], [3.965, 5.06, 22.157], [3.974, 5.112, 18.843], [2.315, 6.026, 20.509], [2.294, 7.927, 22.182], [2.295, 7.928, 18.871], [0.637, 8.863, 20.508], [0.626, 10.783, 22.156], [0.621, 10.752, 18.841], [7.23, 3.156, 20.497], [7.251, 5.066, 22.147], [7.252, 5.068, 18.816], [5.606, 6.04, 20.497], [5.603, 7.945, 22.157], [5.576, 7.967, 18.842], [3.932, 8.896, 20.509], [3.942, 10.807, 22.156], [3.895, 10.788, 18.843], [10.555, 3.159, 20.484], [10.568, 5.054, 22.156], [10.6, 5.067, 18.842], [8.917, 6.005, 20.497], [8.888, 7.915, 22.156], [8.928, 7.884, 18.842], [7.25, 8.882, 20.484], [7.251, 10.788, 22.136], [7.25, 10.789, 18.812], [0.042, -0.051, 16.349], [2.689, 0.684, 16.252], [0.779, 2.621, 16.252], [-1.153, 4.626, 16.279], [-3.041, 6.593, 16.28], [5.373, 1.381, 16.349], [3.408, 3.305, 16.251], [1.464, 5.282, 16.349], [-0.398, 7.318, 16.349], [8.067, 1.978, 16.351], [6.11, 3.973, 16.279], [4.164, 5.9, 16.35], [2.294, 7.926, 16.366], [3.812, 7.483, 13.971], [-3.431, 8.143, 13.971], [-0.381, 1.541, 13.971], [7.624, 3.521, 13.971], [5.718, 5.502, 13.971], [4.193, 0.22, 13.971], [2.287, 2.201, 13.971], [0.381, 4.182, 13.971], [-1.525, 6.162, 13.971], [6.862, 0.88, 13.971], [4.956, 2.861, 13.971], [3.05, 4.842, 13.971], [1.144, 6.822, 13.971], [2.668, 6.382, 11.659], [5.337, 7.043, 11.659], [8.386, 0.44, 11.659], [6.48, 2.421, 11.659], [4.574, 4.402, 11.659], [-1.906, 7.703, 11.659], [1.144, 1.1, 11.659], [-0.762, 3.081, 11.659], [-2.668, 5.062, 11.659], [0.762, 8.363, 11.659], [3.812, 1.761, 11.659], [1.906, 3.741, 11.659], [0.0, 5.722, 11.659], [1.525, 5.282, 9.348], [4.193, 5.942, 9.348], [2.287, 7.923, 9.348], [5.337, 1.32, 9.348], [3.431, 3.301, 9.348], [-3.05, 6.602, 9.348], [0.0, 0.0, 9.348], [8.005, 1.981, 9.348], [6.099, 3.962, 9.348], [-0.381, 7.263, 9.348], [2.668, 0.66, 9.348], [0.762, 2.641, 9.348], [-1.144, 4.622, 9.348], [0.381, 4.182, 7.0], [3.05, 4.842, 7.0], [1.144, 6.822, 7.0], [4.193, 0.22, 7.0], [2.287, 2.201, 7.0], [5.718, 5.502, 7.0], [3.812, 7.483, 7.0], [6.862, 0.88, 7.0], [4.956, 2.861, 7.0], [-1.525, 6.162, 7.0], [-3.431, 8.143, 7.0], [-0.381, 1.541, 7.0], [7.624, 3.521, 7.0]]}, "structure_after_dft": {"cell_A": [[9.911, 0.0, 0.0], [-4.955, 8.583, 0.0], [0.0, 0.0, 29.181]], "symbols": ["Mo", "Se", "Se", "Mo", "Se", "Se", "Mo", "Se", "Se", "Mo", "Se", "Se", "Mo", "Se", "Se", "Mo", "Se", "Se", "Mo", "Se", "Se", "Mo", "Se", "Se", "Mo", "Se", "Se", "Pt", "Pt", "Pt", "Pt", "Pt", "Pt", "Pt", "Pt", "Pt", "Pt", "Pt", "Pt", "Pt", "Pt", "Pt", "Pt", "Pt", "Pt", "Pt", "Pt", "Pt", "Pt", "Pt", "Pt", "Pt", "Pt", "Pt", "Pt", "Pt", "Pt", "Pt", "Pt", "Pt", "Pt", "Pt", "Pt", "Pt", "Pt", "Pt", "Pt", "Pt", "Pt", "Pt", "Pt", "Pt", "Pt", "Pt", "Pt", "Pt", "Pt", "Pt", "Pt", "Pt", "Pt", "Pt", "Pt", "Pt", "Pt", "Pt", "Pt", "Pt", "Pt", "Pt", "Pt", "Pt"], "positions_A": [[3.948, 3.164, 20.474], [3.966, 5.067, 22.143], [3.982, 5.122, 18.818], [2.317, 6.025, 20.494], [2.298, 7.931, 22.151], [2.297, 7.931, 18.841], [0.637, 8.868, 20.493], [0.626, 10.786, 22.144], [0.621, 10.757, 18.816], [7.232, 3.162, 20.495], [7.254, 5.07, 22.153], [7.254, 5.07, 18.82], [5.612, 6.043, 20.495], [5.606, 7.952, 22.143], [5.582, 7.97, 18.816], [3.939, 8.901, 20.493], [3.944, 10.807, 22.143], [3.89, 10.794, 18.818], [10.558, 3.16, 20.474], [10.573, 5.055, 22.144], [10.602, 5.066, 18.817], [8.917, 6.004, 20.495], [8.895, 7.919, 22.143], [8.933, 7.877, 18.818], [7.255, 8.887, 20.474], [7.254, 10.792, 22.131], [7.254, 10.793, 18.8], [0.036, -0.042, 16.314], [2.678, 0.675, 16.224], [0.77, 2.625, 16.225], [-1.161, 4.622, 16.247], [-3.041, 6.588, 16.247], [5.357, 1.373, 16.313], [3.413, 3.302, 16.226], [1.47, 5.273, 16.315], [-0.405, 7.301, 16.318], [8.05, 1.984, 16.316], [6.108, 3.976, 16.246], [4.174, 5.902, 16.319], [2.289, 7.924, 16.352], [3.812, 7.483, 13.944], [-3.431, 8.143, 13.944], [-0.381, 1.541, 13.944], [7.624, 3.521, 13.944], [5.718, 5.502, 13.944], [4.193, 0.22, 13.944], [2.287, 2.201, 13.944], [0.381, 4.182, 13.944], [-1.525, 6.162, 13.944], [6.862, 0.88, 13.944], [4.956, 2.861, 13.944], [3.05, 4.842, 13.944], [1.144, 6.822, 13.944], [2.668, 6.382, 11.66], [5.337, 7.043, 11.66], [8.386, 0.44, 11.66], [6.48, 2.421, 11.66], [4.574, 4.402, 11.66], [-1.906, 7.703, 11.66], [1.144, 1.1, 11.66], [-0.762, 3.081, 11.66], [-2.668, 5.062, 11.66], [0.762, 8.363, 11.66], [3.812, 1.761, 11.66], [1.906, 3.741, 11.66], [0.0, 5.722, 11.66], [1.525, 5.282, 9.375], [4.193, 5.942, 9.375], [2.287, 7.923, 9.375], [5.337, 1.32, 9.375], [3.431, 3.301, 9.375], [-3.05, 6.602, 9.375], [0.0, 0.0, 9.375], [8.005, 1.981, 9.375], [6.099, 3.962, 9.375], [-0.381, 7.263, 9.375], [2.668, 0.66, 9.375], [0.762, 2.641, 9.375], [-1.144, 4.622, 9.375], [0.381, 4.182, 7.052], [3.05, 4.842, 7.052], [1.144, 6.822, 7.052], [4.193, 0.22, 7.052], [2.287, 2.201, 7.052], [5.718, 5.502, 7.052], [3.812, 7.483, 7.052], [6.862, 0.88, 7.052], [4.956, 2.861, 7.052], [-1.525, 6.162, 7.052], [-3.431, 8.143, 7.052], [-0.381, 1.541, 7.052], [7.624, 3.521, 7.052]]}}], "notes_on_the_results": {"notes": ["the sheet is chemically bound, by over 1 J/m², so mixed states may lie in its gap, and the barriers only say where the free sheet's edges would lie"]}, "run_times": ["starting structure from the learned potential PET-MAD, 2 runs (79 to 92 atoms): 38 to 44 s each on 16 vCPUs (AMD EPYC).", "r²SCAN+rVV10 relaxation in our DFT code, 2 runs (79 to 92 atoms): 485 to 494 s each on 16 vCPUs (AMD EPYC).", "r²SCAN+rVV10 single point in our DFT code, 2 runs (79 to 92 atoms): 223 to 272 s each on 60 vCPUs (AMD EPYC).", "r²SCAN+rVV10 single points on the whole and its two parts in our DFT code, 2 runs (79 to 92 atoms): 125 to 142 s each on 16 vCPUs (AMD EPYC)."]}